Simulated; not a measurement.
{"formula": "LaScSb", "space_group": "P4/nmm", "property": "magnetic moments under pressure", "method": {"name": "r²SCAN+rVV10, from cells of slightly less and more volume with the shape and atoms relaxed, at 0 K", "program": "dft", "known_error": "In our tests of r²SCAN on three strongly magnetic metals, the net moment's fall with pressure was within 12% of the measured one in two of them, but three times too small in YFe₂, and in 29 crystals whose d ln m/d ln V was 1 or more, another meta-GGA found no magnetic order in half, and typically differed by a factor of two in the rest."}, "notes": ["The values leave out spin–orbit coupling.", "The remaining notes are on the crystal's structure and ground state.", "r²SCAN+rVV10 can give a metal moments that are too large, or that the real one lacks, and can choose the wrong order."], "caution": "The crystal's structure or ground state is in some doubt; see the notes after the results.", "structure": {"origin_choice": 2, "cell": {"a": 4.435, "c": 8.655}, "sites": [["La", "2c", 0.25, 0.25, 0.3556], ["Sc", "2a", 0.75, 0.25, 0], ["Sb", "2c", 0.25, 0.25, 0.7602]], "relaxed_in": "r²SCAN+rVV10", "starting_structure": "a calculated one from the Alexandria database"}, "values": {"log_moment_slope_with_log_volume": 0.38, "hydrostatic_bulk_modulus_GPa": 65.2}, "ground_state": {"method": "r²SCAN+rVV10", "program": "dft", "energy_above_hull_meV_per_atom": 7, "magnetic_order": "ferromagnetic", "kind_of_order_is_decided_in_this_method": false}, "notes_on_the_results": {"notes": ["With 2% less and more volume (steps of 0.02 in ln V), and the shape and atoms relaxed, in the same magnetic order, the pressure changes by +1.36 and −1.25 GPa, which is a bulk modulus of 65.2 GPa. Each 1% of volume changes a by 0.33% and c by 0.33%.", "The integral of the spin density's size, which is 0.35 μB per atom, changes by −0.76% when squeezed and by +0.74% when stretched, so d ln m/d ln V is 0.38. The net moment changes by −0.006 and +0.005 μB per formula unit.", "The remaining notes are on the crystal's structure and ground state.", "The crystal lies 7 meV per atom above another structure of this formula, one from the Materials Project in space group I4/mmm.", "The magnetic order is undecided, since the lowest states are too close to rank with confidence."]}, "run_times": {"this_property": ["r²SCAN+rVV10 relaxation in a fixed cell, 5 runs (6 atoms, 512 k-points, spin-polarised): from 20 s (2 steps) to 37 s (3 steps) on 16 vCPUs, summing to 2.1 min."]}}